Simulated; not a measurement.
{"material": "amorphous SiO₂/largely crystalline HfO₂ with an oxide layer of 75% Tc and 25% Ba", "family": "dipole layers between amorphous silica and largely crystalline hafnia", "design": {"dopant": "Tc", "codopant": "Ba", "share": 25}, "added_cations_1e14_per_cm2": {"Ba": 1.81, "Tc": 5.44}, "method": "Learned potentials made this structure. NEP89 quenched the two films, and PET-MAD relaxed them, and then, with every mass set to 25 u, melted the middle of the stack at 5000 K, held it at 3200 K for 4.5 ps, cooled it to 1400 K in 9 ps and then to 100 K, and relaxed it. r²SCAN at 500 eV (PAW, Γ point, dipole correction) then relaxed it for up to 12 steps, towards 0.12 eV/Å. Atoms tagged 0 stayed where the potentials put them, and those tagged 2 moved as one body. The undoped stacks' and crystalline oxides' values were calculated beforehand in the DFT code, with the same PAW files. A threshold shift is the vacuum step of a blank, which is the same stack with a layer of HfO₂, less this stack's. In trials with Tc alone, no chain of bonds joined the silica to the hafnia in 8 of 11 cells. The shift of such a cell is that of two separate faces with the oxide between them, and not of a bonded gate stack.", "check_against_measurements": "This method missed its check: for six elements, differences between mean shifts were 0.32 V off, where 0.25 was allowed and predicting no change gives 0.44. That supports a large change's direction, and not its size. The other quantities are unchecked. No measured shift was compared for Ba. No measured shift was compared for Tc.", "limits": "There is no silicon channel, gate metal or fixed charge, and the layer was put at the interface by hand. The potentials have no explicit long-range electrostatics. PET-MAD's energies favour large dipoles more than r²SCAN's do, so it probably exaggerates differences between layers. The slab's free faces can set its gap. The melt's height is fixed by an assumed volume for each oxide, which the added thickness mostly repeats.", "note": "This is one small glass. Its step scatters from glass to glass by 0.6 to 1.2 V, depending on the layer, so only the mean of many is a prediction. A state's shares are as the DFT code divides it among the atoms, and another division would give other shares.", "zero_of_the_shifts": "The blank only adds HfO₂ to HfO₂, which should shift nothing, yet its vacuum step lies 0.26 ± 0.05 V from that of the stack with no layer, for an unknown cause. So the zero of these shifts is unsure by about that much, and those from the blank were mostly more negative than the measured ones.", "r2SCAN": {"vacuum_step_hafnia_less_silica_eV": -1.317, "slab_gap_eV": 1.348, "highest_filled_state_shares": {"O": 0.94, "Si": 0.05, "Hf": 0.0, "Tc": 0.0, "Ba": 0.01}, "lowest_empty_state_shares": {"O": 0.46, "Si": 0.0, "Hf": 0.02, "Tc": 0.51, "Ba": 0.0}, "threshold_shift_V": -0.183, "largest_force_left_eV_per_angstrom": 0.424, "dopants": {"Ba": {"effective_coordination_number": 6.44, "oxygen_bond_angstrom": 2.756, "share_of_its_oxygens_on_Si": 0.46, "share_of_its_oxygens_on_Hf": 0.15}, "Tc": {"effective_coordination_number": 4.09, "oxygen_bond_angstrom": 1.736, "share_of_its_oxygens_on_Si": 0.08, "share_of_its_oxygens_on_Hf": 0.46}}, "Si_O_Si_bridges": 46, "oxygens_on_one_Si": 4, "O_O_bonds": 0}, "structure_from_the_learned_potentials": {"cell_angstrom": [10.5, 10.5, 32.0], "elements": "O Si O O O O Si O O O Si O O O Si O O Si O Si O Si O O O Si O Si Si O Si Si O O O O Si O O O O O Si O O O O O Si Si Si Si O O O O O O O O Si O O Si Si Si O O Si O Si O O Hf O Hf Hf Hf Hf O Hf O Hf Hf O O Hf O Hf O Hf O Hf O O Hf O O O Hf O Hf O O O O O O O O O O Hf O O O O O O O O O O O Hf Hf Hf O Hf O O Hf O O O O Hf O Hf O Hf O O O O O O O O O O O Tc Tc Ba O O Tc O O Ba O Tc O O O Tc O O O O O Tc O O", "tags": "0101000010011010010001010111010000100011110111101101010110111110100100111122112212211212121122221111122122211221212221111222122111121211122221211111111111111111111111111111111", "positions_angstrom": [[2.121, 7.28, 5.37], [6.773, 9.406, 9.792], [10.264, 1.556, 8.105], [1.767, 9.627, 18.489], [2.691, 8.242, 7.86], [8.355, 8.876, 6.925], [4.831, 10.38, 6.254], [0.05, 10.174, 6.144], [5.775, 1.142, 11.846], [6.27, 8.581, 8.493], [0.687, 0.964, 6.882], [10.197, 8.028, 11.82], [1.493, 2.657, 10.046], [10.127, 7.461, 5.741], [1.277, 7.999, 11.421], [0.096, 8.623, 8.157], [5.405, 4.219, 6.52], [5.463, 4.64, 10.076], [1.073, 3.748, 7.71], [0.381, 2.865, 8.864], [3.674, 9.359, 5.676], [9.175, 3.409, 11.194], [3.021, 3.514, 5.847], [8.22, 8.758, 10.188], [0.8, 4.905, 5.386], [5.422, 4.532, 14.077], [3.93, 5.244, 18.883], [5.422, 10.122, 12.335], [0.868, 6.426, 5.954], [5.927, 3.082, 9.924], [1.425, 3.586, 6.135], [3.498, 0.993, 8.476], [4.831, 1.484, 5.78], [4.603, 10.494, 7.846], [6.887, 0.538, 9.589], [6.742, 6.724, 6.763], [9.913, 8.779, 6.695], [4.023, 2.496, 8.079], [3.436, 0.702, 10.046], [2.159, 3.948, 12.42], [8.288, 9.189, 15.419], [8.837, 4.829, 11.872], [6.857, 8.356, 7.007], [4.051, 4.693, 10.876], [1.589, 9.566, 10.985], [9.65, 3.598, 9.646], [6.512, 5.459, 10.978], [1.055, 6.288, 7.573], [3.687, 4.416, 12.414], [7.508, 5.668, 12.215], [1.317, 7.613, 8.463], [8.671, 8.415, 11.701], [0.813, 2.128, 5.732], [2.167, 7.441, 12.574], [2.126, 0.716, 7.624], [3.784, 9.994, 12.399], [2.1, 1.367, 12.224], [6.137, 9.443, 6.011], [7.979, 2.346, 11.272], [1.41, 7.197, 10.0], [2.704, 0.129, 11.378], [10.364, 2.778, 12.085], [4.186, 5.553, 13.541], [5.452, 5.758, 7.133], [6.618, 1.779, 10.622], [3.242, 7.932, 6.342], [4.287, 6.706, 6.527], [5.827, 9.139, 11.089], [4.372, 2.923, 6.536], [5.309, 5.519, 8.74], [1.41, 2.706, 11.682], [7.822, 7.225, 12.397], [9.102, 1.528, 21.907], [4.268, 5.969, 20.976], [2.49, 3.433, 24.609], [4.241, 4.847, 25.095], [2.581, 3.535, 19.084], [9.556, 3.354, 22.524], [4.24, 10.094, 25.108], [5.995, 5.959, 24.814], [6.104, 8.45, 22.641], [9.489, 3.43, 24.613], [0.74, 4.845, 25.095], [2.521, 8.521, 22.455], [0.212, 1.494, 19.561], [2.49, 0.707, 24.812], [9.457, 8.167, 22.414], [4.239, 8.721, 26.58], [0.546, 0.465, 21.395], [7.737, 3.472, 26.567], [4.322, 0.675, 21.372], [0.885, 6.682, 18.89], [9.491, 2.179, 26.197], [2.49, 8.681, 24.625], [4.237, 3.475, 26.565], [0.742, 10.093, 25.108], [4.2, 2.116, 22.798], [7.677, 9.919, 22.93], [1.546, 7.333, 16.247], [0.865, 6.026, 21.043], [0.948, 2.119, 22.463], [7.742, 4.845, 25.098], [0.74, 6.279, 26.625], [4.231, 9.878, 22.996], [4.241, 1.036, 26.625], [5.988, 3.435, 24.611], [5.988, 8.682, 24.625], [0.691, 4.632, 22.755], [7.76, 4.17, 22.977], [0.741, 1.035, 26.626], [0.743, 3.474, 26.565], [9.783, 5.872, 16.774], [2.491, 7.426, 26.204], [4.215, 4.691, 22.944], [7.746, 6.279, 26.628], [9.49, 0.702, 24.817], [5.993, 0.708, 24.814], [2.504, 7.242, 20.842], [1.805, 4.658, 17.184], [5.904, 9.694, 21.035], [5.178, 7.638, 19.571], [9.492, 5.957, 24.81], [9.489, 8.679, 24.623], [4.241, 6.28, 26.624], [5.914, 3.474, 22.417], [7.739, 10.093, 25.11], [5.991, 2.183, 26.195], [9.617, 6.802, 20.966], [2.601, 3.292, 22.446], [6.237, 1.735, 21.368], [7.626, 1.315, 14.738], [2.492, 2.184, 26.194], [2.44, 10.154, 21.171], [2.489, 5.959, 24.809], [0.854, 7.308, 22.713], [0.69, 9.783, 23.008], [7.724, 0.309, 21.028], [7.741, 1.034, 26.63], [9.492, 7.425, 26.204], [0.741, 8.72, 26.58], [5.992, 7.428, 26.206], [4.414, 7.361, 22.441], [7.736, 8.719, 26.581], [5.295, 8.968, 17.162], [2.688, 10.388, 15.948], [2.679, 4.687, 20.932], [7.64, 7.307, 22.616], [5.777, 4.717, 20.908], [5.857, 9.842, 13.841], [4.436, 6.155, 16.396], [8.156, 1.646, 19.358], [8.29, 9.79, 12.523], [0.868, 6.132, 17.261], [4.941, 4.839, 17.373], [3.495, 8.032, 14.495], [9.487, 9.646, 20.943], [7.228, 9.642, 18.939], [5.569, 9.177, 18.829], [9.412, 3.343, 17.709], [4.529, 0.053, 19.155], [5.058, 1.292, 15.492], [6.508, 5.002, 17.904], [9.508, 2.789, 19.274], [0.005, 0.305, 16.79], [8.946, 3.888, 20.551], [10.082, 0.282, 14.23], [8.457, 10.387, 14.262], [6.836, 5.117, 13.588], [4.769, 3.334, 13.113], [3.107, 2.225, 20.523], [4.227, 3.184, 17.569], [2.073, 1.884, 17.822], [1.612, 0.284, 17.274], [0.709, 4.001, 19.642], [5.492, 3.975, 15.562]]}, "structure_after_r2SCAN": {"cell_angstrom": [10.5, 10.5, 32.0], "elements": "O Si O O O O Si O O O Si O O O Si O O Si O Si O Si O O O Si O Si Si O Si Si O O O O Si O O O O O Si O O O O O Si Si Si Si O O O O O O O O Si O O Si Si Si O O Si O Si O O Hf O Hf Hf Hf Hf O Hf O Hf Hf O O Hf O Hf O Hf O Hf O O Hf O O O Hf O Hf O O O O O O O O O O Hf O O O O O O O O O O O Hf Hf Hf O Hf O O Hf O O O O Hf O Hf O Hf O O O O O O O O O O O Tc Tc Ba O O Tc O O Ba O Tc O O O Tc O O O O O Tc O O", "tags": "0101000010011010010001010111010000100011110111101101010110111110100100111122112212211212121122221111122122211221212221111222122111121211122221211111111111111111111111111111111", "positions_angstrom": [[2.121, 7.28, 5.37], [6.817, 9.412, 9.774], [10.264, 1.556, 8.105], [1.878, 9.492, 18.324], [2.691, 8.242, 7.86], [8.355, 8.876, 6.925], [4.831, 10.38, 6.254], [0.05, 10.174, 6.144], [5.745, 1.219, 11.703], [6.27, 8.581, 8.493], [0.687, 0.964, 6.882], [10.209, 8.023, 11.839], [1.494, 2.656, 10.043], [10.127, 7.461, 5.741], [1.285, 7.987, 11.427], [0.096, 8.623, 8.157], [5.405, 4.219, 6.52], [5.507, 4.624, 10.052], [1.073, 3.748, 7.71], [0.381, 2.865, 8.864], [3.674, 9.359, 5.676], [9.197, 3.431, 11.185], [3.021, 3.514, 5.847], [8.242, 8.742, 10.197], [0.8, 4.905, 5.386], [5.475, 4.509, 14.043], [3.995, 5.377, 18.704], [5.438, 10.227, 12.264], [0.868, 6.426, 5.954], [6.051, 3.109, 9.797], [1.425, 3.586, 6.135], [3.498, 0.993, 8.476], [4.831, 1.484, 5.78], [4.603, 10.494, 7.846], [6.981, 0.536, 9.534], [6.742, 6.724, 6.763], [9.913, 8.779, 6.695], [4.023, 2.496, 8.079], [3.426, 0.706, 10.042], [2.199, 3.923, 12.426], [8.013, 9.716, 15.518], [8.863, 4.864, 11.831], [6.857, 8.356, 7.007], [4.099, 4.568, 10.855], [1.6, 9.551, 10.989], [9.657, 3.612, 9.634], [6.511, 5.461, 10.988], [1.055, 6.288, 7.573], [3.735, 4.356, 12.401], [7.534, 5.683, 12.202], [1.317, 7.613, 8.463], [8.688, 8.435, 11.725], [0.813, 2.128, 5.732], [2.194, 7.438, 12.57], [2.126, 0.716, 7.624], [3.813, 10.021, 12.38], [2.074, 1.35, 12.215], [6.137, 9.443, 6.011], [8.014, 2.35, 11.264], [1.405, 7.195, 10.0], [2.701, 0.126, 11.37], [10.38, 2.815, 12.088], [4.255, 5.528, 13.479], [5.452, 5.758, 7.133], [6.687, 1.801, 10.528], [3.242, 7.932, 6.342], [4.287, 6.706, 6.527], [5.85, 9.195, 11.063], [4.372, 2.923, 6.536], [5.309, 5.519, 8.74], [1.418, 2.708, 11.679], [7.816, 7.245, 12.4], [9.081, 1.576, 21.787], [4.169, 6.027, 20.855], [2.444, 3.514, 24.442], [4.194, 4.928, 24.928], [2.807, 3.498, 18.842], [9.522, 3.407, 22.333], [4.194, 10.175, 24.941], [5.948, 6.04, 24.648], [6.069, 8.51, 22.482], [9.443, 3.51, 24.446], [0.694, 4.925, 24.928], [2.485, 8.629, 22.302], [0.163, 1.237, 19.254], [2.444, 0.788, 24.645], [9.393, 8.278, 22.286], [4.193, 8.801, 26.413], [0.501, 0.525, 21.19], [7.69, 3.552, 26.401], [4.317, 0.748, 21.234], [0.831, 6.283, 18.73], [9.445, 2.259, 26.03], [2.443, 8.762, 24.458], [4.191, 3.556, 26.399], [0.695, 10.173, 24.941], [4.16, 2.194, 22.668], [7.647, 9.973, 22.776], [1.883, 7.366, 16.331], [0.805, 6.149, 21.005], [0.925, 2.219, 22.185], [7.696, 4.926, 24.931], [0.694, 6.36, 26.459], [4.196, 9.947, 22.837], [4.195, 1.117, 26.458], [5.941, 3.515, 24.444], [5.942, 8.763, 24.458], [0.664, 4.71, 22.611], [7.721, 4.223, 22.764], [0.695, 1.115, 26.46], [0.697, 3.554, 26.399], [10.192, 5.71, 16.222], [2.444, 7.506, 26.037], [4.118, 4.795, 22.737], [7.7, 6.359, 26.462], [9.444, 0.782, 24.65], [5.946, 0.788, 24.648], [2.442, 7.33, 20.704], [2.199, 4.626, 16.882], [5.884, 9.776, 20.885], [5.193, 7.694, 19.496], [9.446, 6.038, 24.644], [9.442, 8.759, 24.457], [4.194, 6.361, 26.457], [5.872, 3.546, 22.24], [7.693, 10.173, 24.943], [5.945, 2.263, 26.029], [9.582, 6.929, 20.822], [2.565, 3.368, 22.261], [6.209, 1.816, 21.224], [7.429, 1.669, 14.406], [2.445, 2.264, 26.027], [2.42, 10.239, 21.009], [2.443, 6.04, 24.643], [0.808, 7.398, 22.602], [0.656, 9.866, 22.833], [7.706, 0.389, 20.862], [7.695, 1.114, 26.463], [9.446, 7.506, 26.037], [0.694, 8.801, 26.413], [5.946, 7.509, 26.039], [4.374, 7.442, 22.278], [7.69, 8.8, 26.415], [5.34, 9.002, 17.059], [2.851, 10.26, 15.817], [2.524, 4.724, 20.656], [7.599, 7.362, 22.499], [5.681, 4.768, 20.727], [5.945, 9.998, 13.761], [4.78, 6.279, 16.307], [8.19, 1.751, 19.297], [8.318, 9.814, 12.531], [1.129, 6.004, 17.042], [5.129, 4.948, 17.327], [3.701, 8.038, 14.376], [9.43, 9.711, 20.797], [7.252, 9.678, 18.836], [5.589, 9.22, 18.729], [9.284, 3.22, 17.43], [4.538, 0.104, 19.004], [5.09, 1.329, 15.656], [6.673, 5.147, 17.897], [9.649, 2.748, 18.981], [0.21, 0.282, 16.588], [9.32, 3.947, 20.322], [9.875, 0.603, 14.191], [8.257, 10.687, 14.178], [6.891, 5.095, 13.577], [4.798, 3.287, 13.142], [3.181, 2.295, 20.379], [4.571, 3.218, 17.644], [2.434, 1.742, 17.65], [1.784, 0.179, 17.142], [0.846, 3.556, 18.945], [5.521, 4.012, 15.558]]}, "run_times": ["melt and quench of 2 cells with the learned potential PET-MAD, 64 runs (175 atoms): 2,248 to 10,662 s each on 4 vCPUs (AMD EPYC, Intel Xeon).", "r²SCAN relaxation, 127 runs (175 atoms): 218 to 2,602 s each on 16 vCPUs (AMD EPYC, Intel Xeon).", "HSE06 single point, 2 runs (175 atoms): 895 to 1,028 s each on 16 vCPUs (AMD EPYC)."]}